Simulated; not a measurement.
{"formula": "In2TiO5", "space_group": "Cmcm", "property": "electric field gradients and quadrupole couplings", "method": {"name": "r²SCAN", "program": "dft", "known_error": "In our tests on 74 crystals, 83 quadrupole couplings of various elements lay typically 10% from the measured ones, and within 25% four times in five, though small ones can be far off."}, "notes": ["The gradients are for atoms at rest. Vzz is the tensor's principal value of largest size. A coupling is the size of eQVzz/h, for the isotope's tabulated quadrupole moment Q (Stone, IAEA, INDC(NDS)-0833, 2021). A site's number counts its element's sites in the structure's order.", "Spin–orbit coupling is left out, which can move the gradients at and beside In. In our tests it moved some heavy elements' by next to nothing, and Bi's in Bi₂Se₃ by over half.", "The remaining notes are on the crystal's structure and ground state.", "In a wide-gap oxide of Ti, V, Nb, Ta, Mo or W, the gap in r²SCAN is typically 0 to 15% below the measured edge of absorption, by our tests."], "caution": "Some of these results are doubtful; see the notes after them.", "structure": {"cell": {"a": 3.903, "b": 10.607, "c": 10.314}, "sites": [["In", "8f", 0, 0.1411, 0.0684], ["Ti", "4c", 0, 0.829, 0.25], ["O", "4c", 0, 0.2719, 0.25], ["O", "8f", 0, 0.05, 0.6221], ["O", "8f", 0, 0.2974, 0.5892]], "relaxed_in": "r²SCAN", "starting_structure": "a calculated one from the Open Quantum Materials Database"}, "values": {"sites": {"In": {"Vzz_1e21_V_per_m2": 9.6, "asymmetry": 0.96, "Vzz_axis": "at 86° to its shortest bond (to O)", "isotope": "115In", "quadrupole_coupling_size_MHz": 179, "highest_NQR_line_MHz": 27.5}, "Ti": {"Vzz_1e21_V_per_m2": 3.69, "asymmetry": 0.43, "isotope": "49Ti", "quadrupole_coupling_size_MHz": 22.0, "highest_NQR_line_MHz": 4.63}, "O1": {"Vzz_1e21_V_per_m2": 2.48, "asymmetry": 0.33, "isotope": "17O", "quadrupole_coupling_size_MHz": 1.54, "highest_NQR_line_MHz": 0.451}, "O2": {"Vzz_1e21_V_per_m2": 2.75, "asymmetry": 0.72, "isotope": "17O", "quadrupole_coupling_size_MHz": 1.7, "highest_NQR_line_MHz": 0.472}, "O3": {"Vzz_1e21_V_per_m2": 3.97, "asymmetry": 0.27, "isotope": "17O", "quadrupole_coupling_size_MHz": 2.45, "highest_NQR_line_MHz": 0.726}}}, "ground_state": {"method": "r²SCAN", "program": "dft", "energy_above_hull_meV_per_atom": 66, "magnetic_order": "none"}, "notes_on_the_results": {"notes": ["By Löwdin's projections, In's p orbital along the axis of Vzz holds 0.37 electrons, and the two across it 0.39 each on average. These counts move charge from anions to cations, so they compare only between sites with like neighbours, and to about 0.03 electron. In our tests an imbalance of under 0.2 electron followed the gradient poorly.", "Where the asymmetry is near 1, Vzz's sign and axis say little.", "The remaining notes are on the crystal's structure and ground state.", "Another structure of this formula, one from the Materials Project in space group Pnma, lies 65 meV per atom below the crystal."]}, "run_times": {"this_property": ["r²SCAN single point with electric field gradients (16 atoms, 180 k-points): 14 s on 4 vCPUs (AMD EPYC).", "r²SCAN single point (16 atoms, 180 k-points): 23 s on 4 vCPUs (AMD EPYC).", "Together these used 2.5 vCPU-minutes."]}}